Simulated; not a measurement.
{"formula": "Sr2ScAg3Sb4", "space_group": "P-4m2", "property": "plasma frequency and Fermi velocity", "method": {"name": "r²SCAN+rVV10", "program": "The DFT code and BoltzTraP2 26.3.1", "known_error": "In our tests on 28 metals, its plasma frequencies missed the measured ones by 13% in the median and were mostly too high, most of all in the magnets Fe and FeSn, at 1.7 and 2.6 times the measured."}, "notes": ["BoltzTraP2 interpolated the bands from 3458 irreducible k-points. The sums over the Fermi surface are at 300 K, without spin–orbit coupling. The plasma frequency is Drude's, unscreened. All electrons are taken to have one mean free path λ, which isn't calculated. Correlations that make electrons heavier are left out."], "values": {"plasma_frequency_eV": 4.25, "rms_fermi_velocity_1e5_m_per_s": 6.56, "resistivity_times_mean_free_path_1e-16_ohm_m2": 23.6, "lowest_plasma_frequency_eV": 0.74, "highest_plasma_frequency_eV": 5.17, "resistivity_times_mean_free_path_along_best_axis_1e-16_ohm_m2": 16.2, "resistivity_times_mean_free_path_along_worst_axis_1e-16_ohm_m2": 273}, "structure": {"cell": {"a": 4.776, "c": 11.686}, "sites": [["Sr", "2g", 0, 0.5, 0.2735], ["Sc", "1a", 0, 0, 0], ["Ag", "1b", 0.5, 0.5, 0], ["Ag", "2g", 0, 0.5, 0.6314], ["Sb", "1c", 0.5, 0.5, 0.5], ["Sb", "1d", 0, 0, 0.5], ["Sb", "2g", 0, 0.5, 0.8622]], "relaxed_in": "r²SCAN+rVV10", "starting_structure": "a calculated one from the Alexandria database"}, "ground_state": {"method": "r²SCAN+rVV10", "program": "dft", "energy_above_hull_meV_per_atom": 133, "magnetic_order": "none"}, "notes_on_the_results": {"notes": ["The plasma frequency is 5.17 eV in the ab plane and 0.74 along c, with a root mean square of 4.25. On their own k-mesh, these sums have 0.43 states per eV and atom at the Fermi level.", "The resistivity times λ is 16.2 × 10⁻¹⁶ Ω m² in the ab plane and 273 along c, with a harmonic mean of 23.6."]}, "run_times": {"this_property": ["r²SCAN+rVV10 single point with band energies, 13 runs (10 atoms, 192 k-points): from 13 s (bands at 40 k-points) to 1.9 min (bands at 320 k-points) on 16 vCPUs (Intel Xeon), summing to 14 min.", "BoltzTraP2, band interpolation and Boltzmann transport, 5 runs (10 atoms): from 5 s (4 bands, 40 irreducible k-points) to 14 s (5 bands, 1,260 irreducible k-points) on 4 vCPUs (AMD EPYC), summing to 38 s.", "BoltzTraP2, band interpolation and Boltzmann transport (10 atoms, 5 bands, 3,458 irreducible k-points): 51 s on 32 vCPUs (AMD EPYC).", "Together these used 4.3 vCPU-hours."]}}